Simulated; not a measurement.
{"formula": "AgSbSe2", "space_group": "C2/c", "property": "refractive index and optical absorption", "method": {"name": "r²SCAN+rVV10 by independent particles, moved to HSE06's gap, without excitons, local fields, phonons or spin–orbit coupling", "program": "dft", "known_error": "In our tests on 54 crystals with direct gaps over 1.2 eV, it missed the refractive index measured below the gap by 3% on average, while Abbe numbers were about a quarter too high, and absorption near the edge was often only half the measured."}, "notes": ["If p, d or f levels of Sb form a band edge, spin–orbit coupling mixes them, which can brighten a weak or forbidden transition, though not one that parity forbids, and can shrink the spread between polarisations.", "The onsets share the error of HSE06's gap. In our tests on 80 compounds of Cu or Ag, HSE06 missed the measured gap by 0.35 eV on average, and was usually too narrow.", "Coordinates of k are in the reciprocal axes of the conventional cell.", "The remaining notes are on the crystal's structure and ground state.", "r²SCAN+rVV10 puts Cu's and Ag's filled d levels too high, so such a compound's gap is typically 0.6 to 1.1 eV too narrow, and can close."], "structure": {"cell": {"a": 12.857, "b": 4.35, "c": 7.105, "beta": 96.58}, "sites": [["Ag", "4c", 0.25, 0.25, 0], ["Sb", "4e", 0, 0.2101, 0.25], ["Se", "8f", 0.1303, 0.1813, 0.6139]], "relaxed_in": "r²SCAN+rVV10", "starting_structure": "a calculated one from the Alexandria database"}, "values": {"refractive_index_at_long_wavelengths": 3.92, "electronic_permittivity": 15.4, "refractive_index_at_589_nm": 5.51, "refractive_index_at_589_nm_by_polarisation": {"along b": 4.62, "at 13° from a": 4.71, "at 20° from c": 6.96}, "birefringence_at_long_wavelengths": 0.681, "birefringence_at_589_nm": 2.345, "abbe_number": null, "onset_of_direct_absorption_at_1_per_μm_eV": 1.5, "onset_above_band_gap_eV": 0.44, "onset_of_direct_absorption_at_10_per_μm_eV": 1.77, "direct_absorption_at_589_nm_per_μm": 29, "efficiency_of_an_ideal_solar_cell_0.5_μm_thick_by_direct_absorption_percent": 20.2}, "ground_state": {"method": "r²SCAN+rVV10", "program": "dft", "energy_above_hull_meV_per_atom": 0, "magnetic_order": "none"}, "notes_on_the_results": {"notes": ["Every transition is moved up by 0.39 eV, which makes the least direct gap 1.47 eV, as in HSE06. The band gap in HSE06 is 1.06 eV, and without phonons nothing is absorbed between the two.", "The transition across r²SCAN+rVV10's least direct gap, at a point near k = (0.88, 0.23, −0.17), is weak: its Kane energy 2|p|²/m is 0.32 eV, as a mean over polarisations. The first transition at that point whose mean Kane energy is 1 eV or more lies 0.55 eV higher.", "Some polarisation reaches 1 per μm at 1.48 eV, and at 1.61 eV all of them do, a spread of 0.13 eV. The first polarisation lies along b and the last at 35° from a, 90° apart.", "Up to 8 eV, the mean ε₂, smoothed by 0.1 eV, has a peak of 26 at 2.7 eV.", "Light of 589 nm lies above the direct gap, so the index there is the real part of a complex one, which we haven't tested and which can change fast with the wavelength. The mean index doesn't rise from 656 nm to 486, where it is 5.14 and 5.08, so it has no Abbe number.", "Sunlight (AM1.5G) offers 45.2 mA/cm² above the band gap of 1.06 eV, of which a film 500 nm thick on a mirror, with no reflection at its front, absorbs 29.0 by direct transitions. With only the radiative loss of a perfect absorber with that gap, a film's efficiency would be 20.2%. With so indirect a gap a real film also absorbs with a phonon's help, as silicon does, and could be far more efficient."]}, "run_times": {"this_property": ["HSE06 single point with band energies (8 atoms, 80 k-points, bands at 13 k-points): 33 s on 16 vCPUs (AMD EPYC).", "HSE06 single point (8 atoms, 80 k-points): 18 s on 16 vCPUs (AMD EPYC).", "r²SCAN+rVV10 single point with independent-particle optics (8 atoms, 192 k-points, 103 bands, k·p interpolation between the k-points): 62 s on 4 vCPUs (AMD EPYC).", "r²SCAN+rVV10 single point with independent-particle optics (8 atoms, 192 k-points, 1 k-point for the optics, 13 empty bands): 35 s on 4 vCPUs (AMD EPYC).", "Together these used 20 vCPU-minutes."]}}